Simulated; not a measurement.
{"formula": "MgOsF6", "space_group": "R-3", "property": "effective masses", "method": {"name": "r²SCAN without spin–orbit coupling or phonons, as the bare bands' conductivity masses, averaged over each edge's carriers at 300 K", "program": "The DFT code and BoltzTraP2 26.3.1"}, "notes": ["A carrier's mass is the harmonic mean over directions.", "The distance to the next band is the least at one k-point, among the states within 0.1 eV of the edge.", "The masses are averaged over magnetic domains.", "A density-of-states mass is that of one band with both spins which would hold as many carriers.", "Spin–orbit coupling on its heavy atoms can change the masses markedly.", "The moments are held in their order, which a real crystal may have lost at 300 K. Another order, even of nearly the same energy, can halve or double a heavy mass.", "Coordinates of k are in the reciprocal axes of the conventional cell.", "The remaining notes are on the crystal's structure and ground state.", "The magnetic orders were compared without spin–orbit coupling, which is strong on Os, and can change which is lowest.", "r²SCAN can choose the wrong magnetic order, or give one to a crystal that really has none."], "caution": "Some of these results are doubtful; see the notes after them.", "structure": {"cell": {"a": 5.058, "c": 13.794}, "sites": [["Mg", "3a", 0, 0, 0], ["Os", "3b", 0, 0, 0.5], ["F", "18f", 0.0051, 0.3766, 0.2499]], "relaxed_in": "r²SCAN", "starting_structure": "a calculated one, made by putting other elements into a structure from the Materials Project or the Crystallography Open Database and relaxing it with the learned potential PET-OMat"}, "values": {"electron_mass_mₑ": 21, "electron_masses_by_direction_mₑ": {"in the ab plane": 18, "along c": 28}, "electron_density_of_states_mass_mₑ": 12, "effective_density_of_conduction_states_at_300_K_per_cm3": 9.9e+20, "conduction_bottom_at": "zone-boundary point k = (0.5, 0, 0.5)", "distance_to_the_next_conduction_band_of_its_spin_eV": 0.0, "distance_to_the_conduction_bottom_of_the_other_spin_eV": 2.16, "hole_mass_mₑ": 14, "hole_masses_by_direction_mₑ": {"in the ab plane": 13, "along c": 15}, "hole_density_of_states_mass_mₑ": 7.4, "effective_density_of_valence_states_at_300_K_per_cm3": 5e+20, "valence_top_at": "zone-boundary point k = (0, 0, 1.5)", "distance_to_the_next_valence_band_of_its_spin_eV": "over 3", "distance_to_the_valence_top_of_the_other_spin_eV": 0.63}, "ground_state": {"method": "r²SCAN", "program": "dft", "energy_above_hull_meV_per_atom": 0, "magnetic_order": "ferromagnetic", "kind_of_order_is_decided_in_this_method": false}, "notes_on_the_results": {"notes": ["Holes, whose edge lies at the zone-boundary point k = (0, 0, 1.5): 13.3 mₑ in the ab plane and 15.0 along c, with a harmonic mean of 13.8. Their density-of-states mass, that of one band with both spins which would hold as many carriers as all their valleys do, is 7.39 mₑ. At the edge's own wavevector, the next band of its spin lies 4.54 eV lower. Among the states within 0.1 eV of the edge, that vertical distance falls to about 4.30 eV. The other spin's edge lies about 0.63 eV lower.", "The gap of these bands, 0.62 eV, is well under HSE06's, 2.21, so their edges may be other states than the real ones, or have other shapes.", "The remaining notes are on the crystal's structure and ground state.", "The magnetic order is undecided, since the lowest states are too close to rank with confidence.", "A distortion to a lower symmetry strains the crystal by up to 1.2% and shifts atoms by up to 0.03 Å, which is averaged out in the structure that is given.", "Without a U, the gap in r²SCAN of a compound with moments on an open d shell can be several times too narrow.", "By the formula's charges, its Os has four 5d electrons, and in an octahedron spin–orbit coupling usually leaves such an ion with no moment (J = 0). So the real crystal may well have no moments on Os, and no order of them. In our tests K₂OsBr₆ and Ba₂YIrO₆ kept their moments even with the coupling, though both are really non-magnetic (Warzanowski et al., doi:10.1103/PhysRevB.108.125120, 2023; and Hammerath et al., arXiv:1707.06027, 2017)."], "on_the_method": {"known_error": "We have no test on magnets or on bands as narrow as its electrons' and holes', whose masses depend strongly on the functional, and whose real carriers often hop as small polarons."}}, "run_times": {"this_property": ["r²SCAN single point with band energies, 4 runs (8 atoms, 448 k-points, spin-polarised): from 7 s (bands at 320 k-points) to 29 s (bands at 260 k-points) on 16 vCPUs, summing to 62 s.", "BoltzTraP2, band interpolation and Boltzmann transport (8 atoms, 3 bands, 445 irreducible k-points): 7 s on 4 vCPUs (AMD EPYC).", "Together these used 17 vCPU-minutes."]}}